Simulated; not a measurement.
{"material": "amorphous SiO₂/largely crystalline HfO₂ with an oxide layer of 75% Lu and 25% Sr", "family": "dipole layers between amorphous silica and largely crystalline hafnia", "design": {"dopant": "Lu", "codopant": "Sr", "share": 25}, "added_cations_1e14_per_cm2": {"Lu": 5.44, "Sr": 1.81}, "method": "Learned potentials made this structure. NEP89 quenched the two films, and PET-MAD relaxed them, and then, with every mass set to 25 u, melted the middle of the stack at 5000 K, held it at 3200 K for 4.5 ps, cooled it to 1400 K in 9 ps and then to 100 K, and relaxed it. r²SCAN at 500 eV (PAW, Γ point, dipole correction) then relaxed it for up to 12 steps, towards 0.12 eV/Å. Atoms tagged 0 stayed where the potentials put them, and those tagged 2 moved as one body. The undoped stacks' and crystalline oxides' values were calculated beforehand in the DFT code, with the same PAW files. A threshold shift is the vacuum step of a blank, which is the same stack with a layer of HfO₂, less this stack's.", "check_against_measurements": "This method missed its check: for six elements, differences between mean shifts were 0.32 V off, where 0.25 was allowed and predicting no change gives 0.44. That supports a large change's direction, and not its size. The other quantities are unchecked. No measured shift was compared for Lu. Measured with Sr alone, in other stacks: the most negative of five caps of unknown dose (Kirsch et al., Applied Physics Letters, 2008), whose shifts were 0.25 to 0.6 V in size (Sivasubramani et al., VLSI Symposium 2007).", "limits": "There is no silicon channel, gate metal or fixed charge, and the layer was put at the interface by hand. The potentials have no explicit long-range electrostatics. PET-MAD's energies favour large dipoles more than r²SCAN's do, so it probably exaggerates differences between layers. The slab's free faces can set its gap. The melt's height is fixed by an assumed volume for each oxide, which the added thickness mostly repeats.", "note": "This is one small glass. Its step scatters from glass to glass by 0.6 to 1.2 V, depending on the layer, so only the mean of many is a prediction. A state's shares are as the DFT code divides it among the atoms, and another division would give other shares.", "zero_of_the_shifts": "The blank only adds HfO₂ to HfO₂, which should shift nothing, yet its vacuum step lies 0.26 ± 0.05 V from that of the stack with no layer, for an unknown cause. So the zero of these shifts is unsure by about that much, and those from the blank were mostly more negative than the measured ones.", "threshold_shift_of_all_cells_V": {"mean": -0.418, "standard_error": 0.079, "cells": 126, "mean_from_the_stack_with_no_layer": -0.154}, "r2SCAN": {"vacuum_step_hafnia_less_silica_eV": -1.948, "slab_gap_eV": 4.006, "highest_filled_state_shares": {"O": 0.91, "Si": 0.03, "Hf": 0.0, "Sr": 0.0, "Lu": 0.05}, "lowest_empty_state_shares": {"O": 0.4, "Si": 0.0, "Hf": 0.6, "Sr": 0.0, "Lu": 0.0}, "threshold_shift_V": 0.447, "largest_force_left_eV_per_angstrom": 0.062, "dopants": {"Lu": {"effective_coordination_number": 5.32, "oxygen_bond_angstrom": 2.217, "share_of_its_oxygens_on_Si": 0.65, "share_of_its_oxygens_on_Hf": 0.35}, "Sr": {"effective_coordination_number": 4.97, "oxygen_bond_angstrom": 2.53, "share_of_its_oxygens_on_Si": 0.73, "share_of_its_oxygens_on_Hf": 0.36}}, "Si_O_Si_bridges": 39, "oxygens_on_one_Si": 18, "O_O_bonds": 0}, "structure_from_the_learned_potentials": {"cell_angstrom": [10.5, 10.5, 29.0], "elements": "O Si O O O O Si O O O Si O O O Si O O Si O Si O Si O O O Si O Si Si O Si Si O O O O Si O O O O O Si O O O O O Si Si Si Si O O O O O O O O Si O O Si Si Si O O Si O Si O O Hf O Hf Hf Hf Hf O Hf O Hf Hf O O Hf O Hf O Hf O Hf O O Hf O O O Hf O Hf O O O O O O O O O O Hf O O O O O O O O O O O Hf Hf Hf O Hf O O Hf O O O O Hf O Hf O Hf O O O O Sr O O Lu O Lu O O O O O Lu Lu O Lu O Lu Sr", "tags": "0101000010011010010001010111010000100011110111101101010110111110100100111122112212211212121122221111122122211221212221111222122111121211122221211111111111111111111", "positions_angstrom": [[2.121, 7.28, 5.206], [6.066, 9.27, 9.799], [10.264, 1.556, 7.941], [4.261, 0.171, 12.73], [2.691, 8.242, 7.695], [8.355, 8.876, 6.761], [4.831, 10.38, 6.09], [0.05, 10.174, 5.98], [5.702, 4.013, 10.906], [6.27, 8.581, 8.328], [0.687, 0.964, 6.717], [3.08, 6.176, 10.424], [1.057, 2.374, 10.096], [10.127, 7.461, 5.577], [1.452, 6.249, 10.74], [0.096, 8.623, 7.993], [5.405, 4.219, 6.356], [6.079, 5.397, 10.029], [1.073, 3.748, 7.546], [0.381, 2.865, 8.7], [3.674, 9.359, 5.511], [9.16, 4.758, 10.265], [3.021, 3.514, 5.683], [4.543, 8.703, 10.071], [0.8, 4.905, 5.222], [0.739, 4.52, 15.463], [7.695, 2.127, 14.786], [2.916, 9.782, 12.664], [0.868, 6.426, 5.79], [8.996, 4.348, 11.796], [1.425, 3.586, 5.97], [3.498, 0.993, 8.312], [4.831, 1.484, 5.616], [4.603, 10.494, 7.682], [6.998, 8.823, 11.132], [6.742, 6.724, 6.599], [9.913, 8.779, 6.531], [4.023, 2.496, 7.914], [3.4, 1.007, 9.892], [2.187, 2.938, 12.282], [10.244, 9.003, 15.548], [1.998, 4.344, 14.482], [6.857, 8.356, 6.842], [3.994, 4.78, 12.87], [1.489, 5.613, 12.268], [9.487, 3.613, 9.173], [0.776, 6.001, 16.137], [1.055, 6.288, 7.408], [2.419, 4.415, 12.931], [5.488, 4.168, 12.613], [1.317, 7.613, 8.298], [8.851, 8.995, 16.329], [0.813, 2.128, 5.568], [0.071, 5.613, 10.164], [2.126, 0.716, 7.46], [3.236, 8.225, 12.116], [2.086, 9.502, 14.029], [6.137, 9.443, 5.846], [7.71, 5.478, 9.844], [1.295, 7.669, 9.932], [4.069, 7.423, 10.919], [7.227, 0.68, 12.448], [5.469, 6.542, 11.041], [5.452, 5.758, 6.969], [7.45, 9.539, 12.56], [3.242, 7.932, 6.178], [4.287, 6.706, 6.362], [6.174, 0.354, 9.839], [4.372, 2.923, 6.371], [5.309, 5.519, 8.576], [1.151, 1.828, 11.637], [7.779, 10.264, 16.242], [6.171, 1.738, 17.968], [7.817, 5.79, 18.638], [2.542, 3.373, 21.773], [4.292, 4.787, 22.259], [4.462, 5.952, 18.176], [9.575, 3.033, 19.614], [4.292, 10.035, 22.272], [6.046, 5.899, 21.978], [6.004, 8.367, 19.721], [9.541, 3.37, 21.777], [0.792, 4.785, 22.259], [2.534, 8.737, 19.603], [4.382, 4.543, 20.129], [2.542, 0.647, 21.976], [9.437, 8.396, 19.736], [4.291, 8.661, 23.744], [1.173, 1.301, 17.473], [7.788, 3.412, 23.732], [4.402, 0.614, 18.057], [6.082, 4.594, 18.142], [9.543, 2.119, 23.361], [2.541, 8.621, 21.789], [4.288, 3.415, 23.73], [0.793, 10.033, 22.272], [0.978, 2.102, 19.395], [9.685, 6.72, 18.643], [4.349, 2.012, 19.744], [0.789, 5.528, 18.159], [4.274, 9.855, 20.007], [7.794, 4.785, 22.262], [0.792, 6.219, 23.79], [7.827, 9.791, 20.102], [4.292, 0.976, 23.789], [6.039, 3.375, 21.775], [6.04, 8.623, 21.789], [0.726, 4.554, 20.014], [7.792, 4.512, 20.17], [0.793, 0.975, 23.79], [0.795, 3.414, 23.729], [2.986, 2.103, 17.651], [2.542, 7.366, 23.368], [9.496, 1.554, 17.992], [7.798, 6.219, 23.792], [9.542, 0.642, 21.981], [6.044, 0.648, 21.978], [1.762, 7.288, 18.487], [9.173, 4.263, 18.004], [7.99, 7.649, 16.005], [0.705, 9.442, 20.147], [9.543, 5.897, 21.974], [9.54, 8.619, 21.787], [4.292, 6.22, 23.788], [6.056, 3.141, 19.618], [7.791, 10.033, 22.274], [6.042, 2.123, 23.359], [4.256, 7.13, 16.562], [2.752, 3.264, 19.556], [7.825, 1.991, 19.85], [2.392, 10.081, 17.96], [2.543, 2.124, 23.358], [4.223, 7.336, 19.627], [2.541, 5.9, 21.974], [2.752, 4.796, 18.174], [6.751, 4.836, 13.305], [7.742, 0.466, 18.372], [7.792, 0.974, 23.794], [9.544, 7.366, 23.368], [0.792, 8.661, 23.744], [6.044, 7.368, 23.37], [0.797, 3.542, 16.794], [7.787, 8.659, 23.745], [6.317, 7.094, 18.089], [5.528, 2.582, 12.983], [2.058, 8.149, 16.036], [0.289, 1.218, 15.644], [4.779, 10.496, 16.104], [5.935, 8.537, 16.204], [9.169, 9.285, 17.954], [5.948, 0.795, 14.388], [6.478, 9.181, 13.887], [7.727, 7.239, 20.115], [8.974, 9.143, 12.966], [6.05, 9.649, 18.177], [1.712, 0.277, 11.942], [8.211, 2.666, 12.834], [9.175, 2.671, 16.125], [9.789, 4.266, 14.761], [0.094, 10.352, 13.862], [10.242, 1.732, 12.478], [5.016, 1.423, 11.12], [8.533, 6.352, 13.747]]}, "structure_after_r2SCAN": {"cell_angstrom": [10.5, 10.5, 29.0], "elements": "O Si O O O O Si O O O Si O O O Si O O Si O Si O Si O O O Si O Si Si O Si Si O O O O Si O O O O O Si O O O O O Si Si Si Si O O O O O O O O Si O O Si Si Si O O Si O Si O O Hf O Hf Hf Hf Hf O Hf O Hf Hf O O Hf O Hf O Hf O Hf O O Hf O O O Hf O Hf O O O O O O O O O O Hf O O O O O O O O O O O Hf Hf Hf O Hf O O Hf O O O O Hf O Hf O Hf O O O O Sr O O Lu O Lu O O O O O Lu Lu O Lu O Lu Sr", "tags": "0101000010011010010001010111010000100011110111101101010110111110100100111122112212211212121122221111122122211221212221111222122111121211122221211111111111111111111", "positions_angstrom": [[2.121, 7.28, 5.206], [6.089, 9.324, 9.757], [10.264, 1.556, 7.941], [4.422, 0.148, 12.572], [2.691, 8.242, 7.695], [8.355, 8.876, 6.761], [4.831, 10.38, 6.09], [0.05, 10.174, 5.98], [5.857, 4.027, 10.842], [6.27, 8.581, 8.328], [0.687, 0.964, 6.717], [3.184, 6.168, 10.304], [1.15, 2.381, 10.015], [10.127, 7.461, 5.577], [1.566, 6.147, 10.64], [0.096, 8.623, 7.993], [5.405, 4.219, 6.356], [6.168, 5.42, 9.971], [1.073, 3.748, 7.546], [0.381, 2.865, 8.7], [3.674, 9.359, 5.511], [9.2, 4.771, 10.177], [3.021, 3.514, 5.683], [4.574, 8.738, 10.06], [0.8, 4.905, 5.222], [0.829, 4.122, 15.098], [7.71, 2.115, 14.619], [3.111, 9.709, 12.558], [0.868, 6.426, 5.79], [9.01, 4.375, 11.707], [1.425, 3.586, 5.97], [3.498, 0.993, 8.312], [4.831, 1.484, 5.616], [4.603, 10.494, 7.682], [7.131, 8.815, 10.937], [6.742, 6.724, 6.599], [9.913, 8.779, 6.531], [4.023, 2.496, 7.914], [3.366, 0.996, 9.883], [2.577, 2.746, 12.014], [10.378, 8.697, 15.174], [2.169, 3.968, 14.239], [6.857, 8.356, 6.842], [4.163, 4.73, 12.756], [1.648, 5.4, 12.122], [9.469, 3.561, 9.158], [0.749, 5.638, 15.696], [1.055, 6.288, 7.408], [2.645, 4.221, 12.728], [5.688, 4.152, 12.563], [1.317, 7.613, 8.298], [8.973, 8.768, 15.931], [0.813, 2.128, 5.568], [0.166, 5.524, 10.084], [2.126, 0.716, 7.46], [3.394, 8.115, 12.118], [2.272, 9.475, 13.921], [6.137, 9.443, 5.846], [7.791, 5.534, 9.729], [1.319, 7.615, 9.938], [4.172, 7.397, 10.847], [7.621, 0.552, 12.425], [5.58, 6.562, 10.982], [5.452, 5.758, 6.969], [7.649, 9.404, 12.377], [3.242, 7.932, 6.178], [4.287, 6.706, 6.362], [6.176, 0.413, 9.821], [4.372, 2.923, 6.371], [5.309, 5.519, 8.576], [1.429, 1.68, 11.453], [8.014, 10.125, 15.851], [6.278, 1.376, 17.576], [7.894, 5.415, 18.215], [2.638, 2.97, 21.333], [4.389, 4.384, 21.819], [4.574, 5.586, 17.683], [9.682, 2.65, 19.224], [4.388, 9.631, 21.833], [6.143, 5.496, 21.539], [6.096, 7.976, 19.264], [9.637, 2.966, 21.337], [0.888, 4.381, 21.819], [2.633, 8.342, 19.159], [4.49, 4.161, 19.702], [2.638, 0.244, 21.537], [9.531, 8.003, 19.301], [4.387, 8.257, 23.304], [1.29, 0.885, 17.131], [7.885, 3.009, 23.292], [4.518, 0.24, 17.66], [6.171, 4.213, 17.709], [9.639, 1.715, 22.921], [2.638, 8.218, 21.349], [4.385, 3.012, 23.29], [0.89, 9.63, 21.833], [1.119, 1.73, 19.027], [9.767, 6.328, 18.222], [4.451, 1.634, 19.335], [0.88, 5.157, 17.738], [4.387, 9.46, 19.567], [7.89, 4.382, 21.822], [0.888, 5.816, 23.35], [7.92, 9.391, 19.691], [4.389, 0.573, 23.349], [6.136, 2.972, 21.335], [6.136, 8.219, 21.349], [0.802, 4.186, 19.58], [7.884, 4.131, 19.746], [0.889, 0.572, 23.351], [0.891, 3.01, 23.29], [3.086, 1.727, 17.251], [2.639, 6.963, 22.928], [9.644, 1.152, 17.709], [7.894, 5.816, 23.353], [9.638, 0.239, 21.542], [6.141, 0.244, 21.539], [1.831, 6.928, 18.033], [9.217, 3.86, 17.598], [8.067, 7.462, 15.616], [0.802, 9.048, 19.712], [9.64, 5.494, 21.535], [9.637, 8.215, 21.348], [4.389, 5.817, 23.348], [6.154, 2.773, 19.188], [7.887, 9.629, 21.835], [6.139, 1.72, 22.92], [4.339, 6.794, 16.107], [2.871, 2.895, 19.113], [7.915, 1.615, 19.468], [2.512, 9.688, 17.546], [2.64, 1.72, 22.918], [4.307, 6.953, 19.148], [2.637, 5.496, 21.534], [2.856, 4.459, 17.756], [6.828, 4.947, 13.296], [7.844, 0.109, 18.007], [7.889, 0.57, 23.354], [9.64, 6.962, 22.928], [0.889, 8.257, 23.304], [6.14, 6.965, 22.93], [0.89, 3.228, 16.476], [7.884, 8.256, 23.306], [6.409, 6.714, 17.639], [5.705, 2.556, 12.871], [2.14, 7.752, 15.599], [0.364, 0.918, 15.339], [4.909, 10.187, 15.734], [5.99, 8.214, 15.702], [9.267, 8.946, 17.562], [6.139, 0.689, 14.163], [6.61, 9.012, 13.624], [7.812, 6.852, 19.679], [9.144, 8.857, 12.708], [6.186, 9.273, 17.731], [1.878, 0.096, 11.767], [8.582, 2.577, 12.758], [9.25, 2.335, 15.91], [9.934, 3.766, 14.346], [0.252, 10.162, 13.563], [10.545, 1.638, 12.335], [5.012, 1.578, 11.001], [8.772, 6.272, 13.5]]}, "run_times": ["melt and quench of 2 cells with the learned potential PET-MAD, 64 runs (163 atoms): 2,035 to 5,457 s each on 4 vCPUs (AMD EPYC, Intel Xeon).", "r²SCAN relaxation, 127 runs (163 atoms): 138 to 1,285 s each on 16 vCPUs (AMD EPYC, Intel Xeon).", "HSE06 single point, 4 runs (163 atoms): 678 to 1,212 s each on 16 vCPUs (Intel Xeon)."]}